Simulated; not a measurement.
{"formula": "InGa7N8", "space_group": "Cm", "property": "quasiparticle band gap", "method": {"name": "G₀W₀ from r²SCAN, without phonons or spin–orbit coupling, but for the values that name the coupling", "program": "dft", "known_error": "In our tests on 16 semiconductors with heavy atoms, none an oxide, G₀W₀ from r²SCAN missed the measured band gap by 0.2 eV on average without spin–orbit coupling, and by 0.13 with it."}, "notes": ["Whether the gap is direct is left open, since the calculated cell is nearly 4 copies of a smaller one, whose bands it folds together.", "For the gap with spin–orbit coupling, each band edge is moved as the coupling moves it in r²SCAN.", "Excitons absorb light below this gap: by some tens of meV in a covalent semiconductor, by up to several tenths of an eV in an oxide, and by 1 to 4 eV where molecular ions or separate groups, such as NO₂⁻ or VO₄³⁻, hold them.", "The DFT code gives the quasiparticle levels, and our own scripts extrapolate them in plane waves and k-points and interpolate them onto a denser mesh of k-points."], "values": {"band_gap_eV": 2.9, "gap_type": null, "least_direct_gap_eV": null, "numerical_error_eV": 0.07, "quasiparticle_weight_at_valence_top": 0.78, "quasiparticle_weight_at_conduction_bottom": 0.81, "gap_between_the_same_states_in_r²SCAN_eV": 1.87, "gap_between_the_same_states_with_bare_exchange_eV": 9.3, "band_gap_with_spin_orbit_eV": 2.9}, "structure": {"cell": {"a": 10.509, "b": 6.455, "c": 7.669, "beta": 133.15}, "sites": [["In", "2a", 0, 0, 0], ["Ga", "2a", 0.0865, 0, 0.6668], ["Ga", "2a", 0.501, 0, 0.0054], ["Ga", "2a", 0.578, 0, 0.6665], ["Ga", "4b", 0.2498, 0.2524, 0.5026], ["Ga", "4b", 0.3363, 0.2496, 0.1729], ["N", "2a", 0.2018, 0, 0.0009], ["N", "2a", 0.2747, 0, 0.6686], ["N", "2a", 0.69, 0, 0.0039], ["N", "2a", 0.7544, 0, 0.6489], ["N", "4b", 0.0246, 0.2636, 0.1807], ["N", "4b", 0.4376, 0.2522, 0.5038]], "relaxed_in": "r²SCAN", "starting_structure": "an ordered model of a disordered alloy, made by putting other elements into a structure from the Materials Project or the Crystallography Open Database and relaxing it with the learned potential PET-OMat"}, "ground_state": {"method": "r²SCAN", "program": "dft", "energy_above_hull_meV_per_atom": 30, "band_gap_eV": 1.87, "magnetic_order": "none"}, "notes_on_the_results": {"notes": ["On 32 k-points, with the screening and the empty bands cut off at 100 eV, G₀W₀'s gap is an unconverged 2.69 eV. Extrapolating the mesh, from 16 and 32 points, changes that by +0.05 eV. Extrapolating the basis, by runs with harder PAW files and cutoffs of up to 260 eV on a coarser mesh, and by a remainder that is fitted to higher cutoffs in small cells, changes it by +0.16 eV. The numerical error is about ±0.07 eV, mostly from the basis.", "Spin–orbit coupling changes r²SCAN's gap by under 0.02 eV."]}, "run_times": {"this_property": ["G₀W₀@r²SCAN quasiparticle energies with their ground state, 4 runs (16 atoms): from 14 s (3 k-points, 503 bands, 100 eV screening cutoff) to 32 s (3 k-points, 1,017 bands, 165 eV screening cutoff) on 4 vCPUs (AMD EPYC), summing to 1.7 min.", "G₀W₀@r²SCAN quasiparticle energies with their ground state, 2 runs (16 atoms): 30 s (32 k-points, 503 bands, 100 eV screening cutoff) and 30 s (3 k-points, 1,911 bands, 260 eV screening cutoff) on 16 vCPUs (AMD EPYC).", "r²SCAN single point with band energies (16 atoms, 45 k-points, bands at 1 k-point): 11 s on 4 vCPUs (AMD EPYC).", "r²SCAN+SOC single point with band energies (16 atoms, 45 k-points, with a search for the band edges over many further k-points): 25 s on 16 vCPUs (AMD EPYC).", "Together these used 30 vCPU-minutes."]}}